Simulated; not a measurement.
{"formula": "TlSc2F7", "space_group": "Cmmm", "property": "Bader charges", "method": {"name": "r²SCAN, with Bader's analysis of the density", "program": "our DFT code", "known_error": "In our tests on over 100 crystals, our DFT code's and VASP's mean charges of an element differed by 0.01 e in the median, and by about 0.3 e at most, in perchlorates, where our DFT code's match a calculation with all the electrons."}, "notes": ["A Bader charge is not an oxidation state: in a salt it's usually smaller, and in an alloy it also counts how the atoms share the space.", "Our own script averages the atoms' charges, and gives any maximum of the density on a bond between two like atoms of a non-metal or metalloid to those atoms.", "The values leave out spin–orbit coupling.", "The remaining notes are on the crystal's structure and ground state.", "The gap of a halide in r²SCAN is typically 25 to 35% too narrow, by our tests."], "structure": {"cell": {"a": 6.532, "b": 10.792, "c": 4.068}, "sites": [["Tl", "2a", 0, 0, 0], ["Sc", "4j", 0, 0.3088, 0.5], ["F", "2c", 0.5, 0, 0.5], ["F", "4i", 0, 0.302, 0], ["F", "8q", 0.1895, 0.1475, 0.5]], "relaxed_in": "r²SCAN", "starting_structure": "a calculated one, made by putting other elements into a structure from the Materials Project or the Crystallography Open Database and relaxing it with the learned potential PET-OMat"}, "values": {"mean_charges_e": {"Tl": 0.92, "Sc": 2.27, "F": -0.78}, "mean_basin_volumes_Å3": {"Tl": 28.3, "Sc": 8.0, "F": 14.1}}, "ground_state": {"method": "r²SCAN", "program": "our DFT code", "energy_above_hull_meV_per_atom": 0, "magnetic_order": "none"}, "run_times": {"this_property": ["Our DFT code, r²SCAN single point with Bader charges (10 atoms, 288 k-points): 14 s on 4 vCPUs (Intel Xeon)."]}}